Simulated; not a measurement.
{"formula": "VW6Cr", "space_group": "Cmmm", "property": "relaxed structure and formation energy", "method": {"name": "r²SCAN", "program": "dft", "known_error": "On alloys and other crystals with few anions or none in our tests, it missed measured formation enthalpies by 0.05 eV per atom and volumes by 1.5% on average. Its competing phases and elements may have used any of our builds. Put on one zero, their energies agreed within 0.13 meV per atom in nine of ten, but about one magnetic run in fifty ended in another state."}, "notes": ["A learned potential took the relaxation's first steps, and DFT finished it. No distortion of lower symmetry was looked for, except any that an order of spins or orbitals brings, so the crystal may be unstable against one.", "The values with spin–orbit coupling rest on a further run, with no atom moved. All the others leave it out.", "The hull is built from a list of measured and predicted phases of these elements, in the same method. Most of those were relaxed by a learned potential and then loosely by DFT, which in a few left the potential's cell as it was.", "In our tests the cohesive energies of 22 transition metals missed by 0.4 eV per atom on average, and a compound carries its elements' errors in proportion.", "The states at the Fermi level are averaged over about 0.1 eV.", "A label such as W1 counts that element's sites, in the structure's order.", "The formation energy is relative to bcc V, bcc W and antiferromagnetic bcc Cr.", "Our list of phases has no other structure of this formula, so none was compared.", "r²SCAN puts the magnetic metals Cr, Fe and Co too low in energy beside many of their compounds, so one that has been made can seem unstable, most of all where that element is among its competing phases. In our tests, the formation energies of CoSb, Co₂P, Zr₂Co, HfCo₂, FeGe, FeSi and Cr₃Si lay about 0.1 to 0.2 eV per atom above measured ones, but those of Pt's alloys with Cr or Fe (CrPt₃, FePt, FePt₃ and Fe₃Pt) lay about as far below."], "values": {"formation_energy_eV_per_atom": 0.022, "energy_above_hull_meV_per_atom": 76, "cohesive_energy_eV_per_atom": 6.97, "band_gap_eV": 0.0, "states_at_fermi_level_per_eV_per_atom": 0.43, "unenhanced_sommerfeld_coefficient_mJ_per_K2_per_mol_of_atoms": 1.02, "density_g_per_cm3": 16.62, "volume_Å3_per_atom": 15.06, "magnetic_order": "none", "formation_energy_with_spin_orbit_eV_per_atom": 0.026, "band_gap_with_spin_orbit_eV": 0.0, "states_at_fermi_level_with_spin_orbit_per_eV_per_atom": 0.42, "dimensions_of_bonding": 3, "is_polar": false, "nearest_neighbours_Å": {"V–W": 2.69, "W–Cr": 2.69, "W–W": 2.69}, "neighbours": {"V": "12 W (4 at 2.69, 4 at 2.70 and 4 at 3.11 Å) and 2 Cr at 3.12 Å", "W1": "2 V at 2.69 Å, 2 Cr at 2.69 Å and 10 W (4 at 2.69, 4 at 3.11 and 2 at 3.12 Å)", "W2": "2 Cr at 2.69 Å, 10 W (4 at 2.69 to 2.70 and 6 at 3.10 to 3.14 Å) and 2 V at 2.70 Å", "W3": "10 W (6 at 2.69, 2 at 2.70 and 2 at 3.12 Å), 2 V at 3.11 Å and 2 Cr at 3.11 Å", "Cr": "12 W (8 at 2.69 and 4 at 3.11 Å) and 2 V at 3.12 Å"}, "lowest_mixture_of_other_formulas": [{"formula": "VW7", "space_group": "P4/mmm", "share_of_atoms": 0.714, "formation_energy_eV_per_atom": -0.056, "structure_is_from": "OQMD"}, {"formula": "V2W7", "space_group": "P-3m1", "share_of_atoms": 0.161, "formation_energy_eV_per_atom": -0.087, "structure_is_by_analogy": true}, {"formula": "Cr", "share_of_atoms": 0.125}], "energy_above_that_mixture_meV_per_atom": 76}, "structure": {"cell": {"a": 6.233, "b": 8.793, "c": 4.398}, "sites": [["V", "2a", 0, 0, 0], ["W", "4e", 0.25, 0.25, 0], ["W", "4h", 0.2516, 0, 0.5], ["W", "4j", 0, 0.2494, 0.5], ["Cr", "2b", 0.5, 0, 0]], "relaxed_in": "r²SCAN", "before_relaxation": {"source": "a calculated one from the Alexandria database", "space_group": "Cmmm", "cell": {"a": 6.283, "b": 8.828, "c": 4.426}, "sites": [["V", "2a", 0, 0, 0], ["W", "4e", 0.25, 0.25, 0], ["W", "4h", 0.2513, 0, 0.5], ["W", "4j", 0, 0.2494, 0.5], ["Cr", "2b", 0.5, 0, 0]]}}, "notes_on_the_results": {"notes": ["No lower state came from starting with parallel or opposed spins."]}, "run_times": {"relaxation_and_ground_state": ["The learned potential PET-OMat, first guess at the structure, which DFT may not use (8 atoms): 9 s on 4 vCPUs (AMD EPYC).", "r²SCAN single point, 10 runs (8 atoms): from 8 s (256 k-points, light settings) to 20 s (720 k-points) on 4 vCPUs (AMD EPYC), summing to 2.5 min.", "r²SCAN single point, 5 runs (16 atoms, spin-polarised, light settings): from 12 s (144 k-points) to 16 s (128 k-points) on 16 vCPUs (AMD EPYC), summing to 74 s.", "r²SCAN relaxation, 4 runs (8 atoms): from 7 s (288 k-points, 4 steps) to 20 s (256 k-points, spin-polarised, 8 steps) on 16 vCPUs (AMD EPYC), summing to 62 s.", "r²SCAN single point, 3 runs (16 atoms, spin-polarised, light settings): from 37 s (144 k-points) to 72 s (120 k-points) on 16 vCPUs (AMD EPYC), summing to 2.8 min.", "r²SCAN single point with band energies (8 atoms, 420 k-points, bands at 283 k-points): 11 s on 16 vCPUs (AMD EPYC).", "r²SCAN single point with density of states (8 atoms, 216 k-points, 1,728-point k-mesh for the density of states): 12 s on 16 vCPUs (AMD EPYC).", "r²SCAN+SOC single point with density of states (8 atoms, 216 k-points, 1,728-point k-mesh for the density of states): 28 s on 16 vCPUs (AMD EPYC).", "Together these used 1.8 vCPU-hours."]}}